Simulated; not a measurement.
{"formula": "Mg2IrPt", "space_group": "Fm-3m", "property": "Mössbauer parameters", "of": {"nucleus": "193Ir"}, "method": {"name": "r²SCAN", "program": "dft", "known_error": "In our tests its isomer shifts missed 7 measured ones by 0.12 mm/s on average, of a range of 2.5, but none was in an alloy."}, "notes": ["The parameters are for atoms at rest. They are calculated with harder PAW data than usual. Velocities are for the γ ray of 73 keV.", "The isomer shift is against Ir metal, from the density at the nucleus by a straight line that is fitted to the measured shifts of 7 sites. So few sites make the known error itself unsure, and five of them are complex ions, which we calculated in salts of our own choice.", "The values leave out spin–orbit coupling."], "structure": {"cell": {"a": 6.207}, "sites": [["Mg", "8c", 0.25, 0.25, 0.25], ["Ir", "4a", 0, 0, 0], ["Pt", "4b", 0.5, 0.5, 0.5]], "relaxed_in": "r²SCAN", "starting_structure": "a calculated one from the Alexandria database"}, "values": {"sites": {"Ir": {"isomer_shift_mm_per_s": -0.44, "quadrupole_splitting_mm_per_s": 0}}}, "ground_state": {"method": "r²SCAN", "program": "dft", "energy_above_hull_meV_per_atom": 33, "magnetic_order": "none"}, "notes_on_the_results": {"notes": ["By Löwdin's projections, Ir's d orbitals hold 8.65 electrons. These counts move charge from anions to cations, so they compare only between sites with like neighbours, and to about 0.03 electron."]}, "run_times": {"this_property": ["r²SCAN single point with electric field gradients, 2 runs (4 atoms, 800 eV cutoff): 15 s (19×19×19 k-mesh) and 32 s (26×26×26 k-mesh) on 4 vCPUs (AMD EPYC).", "r²SCAN single point (4 atoms, 15×15×15 k-mesh): 9 s on 4 vCPUs (AMD EPYC).", "Together these used 3.7 vCPU-minutes."]}}